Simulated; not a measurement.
{"formula": "Au2MnGe", "space_group": "Pmma", "property": "magnetic ground state among collinear orders", "method": {"name": "r²SCAN", "program": "dft", "known_error": "On metals of V to Ni other than oxides and halides in our tests, it told rightly whether a magnet has a net moment or is an antiferromagnet in 82 of 96, made strong magnets' net moments 14% too large on average, and gave moments to 13 of 22 that have no magnetic order. Its competing phases and elements may have used any of our builds. Put on one zero, their energies agreed within 0.13 meV per atom in nine of ten, but about one magnetic run in fifty ended in another state."}, "notes": ["The moments are spins alone, and a site's is that within a sphere whose radius is about 0.4 of its atom's shortest bond.", "The values with spin–orbit coupling rest on a further run, with no atom moved and the spins started along c. All the others leave it out.", "Plain r²SCAN's moments in the antiferromagnetic metals that we tested were about right where the measured ones are large, but 1 to 2 μB too high where those are about 2 μB or less. Plain r²SCAN also gives moments, small or large, to many metals that have no magnetic order."], "caution": "Some of these results are doubtful; see the notes after them.", "structure": {"cell": {"a": 7.244, "b": 3.059, "c": 6.403}, "sites": [["Au", "4i", 0.0565, 0, 0.2152], ["Mn", "2f", 0.25, 0.5, 0.9128], ["Ge", "2e", 0.25, 0, 0.5624]], "relaxed_in": "r²SCAN", "starting_structure": "a calculated one from the Alexandria database"}, "values": {"magnetic_order": "antiferromagnetic", "kind_of_order_is_decided_in_this_method": false, "net_moment_μB_per_formula_unit": 0.0, "site_moments_μB": {"Mn": [4.11, -4.11], "Ge": [0.06, -0.06]}, "with_spin_orbit": {"sizes_of_spin_moments_μB": {"Mn": 4.09}}, "without_it_on_the_same_k_points": {"sizes_of_spin_moments_μB": {"Mn": 4.1}}, "list_of_orders": [{"order": "parallel spins", "energy_meV_per_magnetic_atom": 0}, {"order": "the ground state's order (spins opposed in none of the Mn–Mn pairs at 3.05 Å, all at 3.79 Å and half at 6.43 Å)", "energy_meV_per_magnetic_atom": 0.1}, {"order": "spins opposed in none of the Mn–Mn pairs at 3.05 Å, none at 3.79 Å and all at 6.43 Å", "energy_meV_per_magnetic_atom": 2.9}, {"order": "spins opposed in none of the Mn–Mn pairs at 3.05 Å, half at 3.79 Å and 3/4 at 6.43 Å", "energy_meV_per_magnetic_atom": 5.6}, {"order": "spins opposed in all of the Mn–Mn pairs at 3.05 Å, all at 3.79 Å and half at 6.43 Å", "energy_meV_per_magnetic_atom": 44}]}, "ground_state": {"method": "r²SCAN", "program": "dft", "energy_above_hull_meV_per_atom": 113}, "notes_on_the_results": {"notes": ["By their coarse meshes of k-points, the list's energies can be several meV off.", "The magnetic order is undecided, since the lowest states are too close to rank with confidence. One of them has a net moment of 4.3 μB per formula unit, and the values are for another. Spins are parallel out to 3.06 Å, and opposed in all of the Mn–Mn pairs at 3.79 Å and in all at 4.87 Å. The spins form (001) layers 1.1 to 5.3 Å apart, two up and two down.", "This is the lowest state found from 15 collinear starts. The list's distances and energies, per Mn, are from rougher runs with fewer k-points, on the structure relaxed from parallel spins. With the two compared states relaxed and with the full k-points, this state lies 1.0 meV per Mn below parallel spins. The list leaves out further states, from +7.0 up."]}}